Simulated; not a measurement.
{"formula": "Sc6CoRu", "space_group": "I4/mmm", "property": "orbital make-up of the electronic states", "method": {"name": "r²SCAN, with Löwdin's projections of the states", "program": "our DFT code", "known_error": "In our tests on 61 crystals, our DFT code and VASP agreed within 0.05 eV on a centre and 1 point on a share nine times in ten, but another choice of orbitals often changes a share by 10 to 60% of itself, and typically moves a centre by 0.1 eV, or by 0.3 for an early metal's d and 0.7 for a metal's p."}, "notes": ["Our DFT code projects the states on free atoms' orbitals, made orthogonal by Löwdin's method, and our own script averages over energy, so counts and shares are approximate.", "A shell's centre is the mean energy of the middle 80% of its filled states, over all its element's atoms, and its marks are the means around their 10% and 90% points. Its count includes its share of the bonds, so a formally empty shell has one too.", "Energies are from the Fermi level, and states are counted down to −12 eV, or −17 for Sc 3d. A shell may have gaps between its marks, so its centre is a mean and needn't be a level. Weight in a distant band can pull a mark far out, and the centre too.", "Densities of states are of both spins, and are converged to about 5%, except beside narrow peaks and in dips. Those at the Fermi level are averaged over about 0.1 eV, so beside a steep edge they take in its tail.", "The rest of the states lies in shells that aren't named, such as most elements' outer s, or in no orbital, as between the atoms. Most metals' empty p shells aren't projected on, so their neighbours' counts and shares take in part of that weight.", "The d shell of Sc is wide enough to take in part of the neighbours' states, so its weight in the filled states and at the Fermi level can be too high.", "The remaining notes are on the crystal's structure and ground state.", "r²SCAN puts the magnetic metals Cr, Fe and Co too low in energy beside many of their compounds, so one that has been made can seem unstable, most of all where that element is among its competing phases.", "r²SCAN can give a metal moments that are too large, or that the real one lacks, and can choose the wrong order."], "structure": {"cell": {"a": 4.588, "c": 15.771}, "sites": [["Sc", "4e", 0, 0, 0.2518], ["Sc", "8g", 0, 0.5, 0.0958], ["Co", "2a", 0, 0, 0], ["Ru", "2b", 0, 0, 0.5]], "relaxed_in": "r²SCAN", "starting_structure": "a calculated one from the Alexandria database"}, "values": {"filled_shells": {"Sc 3d": {"electrons_per_atom": 1.8, "centre_eV": -1.27, "lower_mark_eV": -2.9, "upper_mark_eV": -0.2}, "Co 3d": {"electrons_per_atom": 7.9, "centre_eV": -1.9, "lower_mark_eV": -3.1, "upper_mark_eV": -0.9}, "Ru 4d": {"electrons_per_atom": 7.6, "centre_eV": -2.2, "lower_mark_eV": -3.1, "upper_mark_eV": -1.2}}, "states_at_the_fermi_level_per_eV_per_atom": 0.62, "mean_states_per_eV_per_atom_in_ranges_from_the_fermi_level": {"−1.5 to 0 eV": 1.11, "−0.3 to 0 eV": 0.79, "0 to 0.3 eV": 0.54, "0 to 1.5 eV": 1.04}, "shares_at_the_fermi_level_percent": {"Sc 3d": 72, "Ru 4d": 3, "Co 3d": 3, "the rest": 22}, "states_at_the_fermi_level_per_eV_per_atom_of_its_element": {"Sc 3d": 0.59, "Co 3d": 0.15, "Ru 4d": 0.17}}, "ground_state": {"method": "r²SCAN", "program": "our DFT code", "energy_above_hull_meV_per_atom": 33, "magnetic_order": "ferromagnetic"}, "notes_on_the_results": {"notes": ["Within 1.5 eV of the Fermi level the density of states, per eV and atom and averaged over about 0.1 eV, is highest (1.41) at +0.95 eV. Within 1.5 eV of the Fermi level it is lowest (0.52) at +0.15 eV."]}, "run_times": {"this_property": ["Our DFT code, r²SCAN single point with density of states (8 atoms, 8×8×8 k-mesh, 15×15×15 k-mesh for the density of states, spin-polarised): 41 s on 16 vCPUs (AMD EPYC)."]}}